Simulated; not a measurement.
{"title": "Co-reactant's ligand exchange, on α-cristobalite SiO₂(101) with 4.9 single silanols per nm²: first Si(OEt)₄ binds at O–H and loses OEt as EtOH; and in this step H₂ replaces the grafted group's OEt with H, releasing EtOH", "sort": "co-reactant's ligand exchange", "process": "Steps of this sort occur in a co-reactant's half-cycle of atomic layer deposition. These molecules and this surface are one of many combinations that were calculated for comparison, and need not be a working process.", "equation": "O–Si(OEt)₃* + H₂ → O–SiH(OEt)₂* + EtOH", "notation": "A star marks what is bound to the surface. The atoms before a grafted atom count the surface's hydrogens that its ligands have taken, and it may be bonded to more. OEt is ethoxo.", "surface": "α-cristobalite SiO₂(101) with 4.9 single silanols per nm², carrying the product of O–H* + Si(OEt)₄ → O–Si(OEt)₃* + EtOH. Its Si atom is bonded to one O of the face's own", "molecules": ["Si(OEt)₄, tetraethoxysilane (TEOS)", "H₂, hydrogen", "EtOH, ethanol"], "series": [{"series": "on α-cristobalite SiO₂(101) with 4.9 single silanols per nm²: first SiL₄ binds at O–H and loses L as HL; and in this step H₂ replaces the grafted group's L with H, releasing HL", "what_changes": "the ligand L", "here": "OEt"}, {"series": "on α-cristobalite SiO₂(101) with 4.9 single silanols per nm²: first Si(OEt)₄ binds at O–H and loses OEt as EtOH; and in this step HY replaces the grafted group's OEt with Y, releasing EtOH", "what_changes": "the molecule HY", "here": "H₂"}], "method": {"slab": "The slab was cut from the bulk crystal, with two sheets of tetrahedra. Its lowest layers are held at the bulk's places, and their cut bonds are capped with H. Its top was annealed with the learned potential PET-MAD-S 1.6, and r²SCAN+rVV10 then chose among several forms. The cell has r²SCAN+rVV10's own lattice constants. For this record DFT relaxed all but the 40 held atoms of the slab's 136 (Si₃₃C₆H₃₀O₆₇), in a periodic cell of 12.86 by 12.86 Å at 99° (1.63 nm²) that is 25 Å high. Any DFT that went into making the slab beforehand, as for its lattice constants, was done in our DFT code, another plane-wave PAW code.", "dft": "Plane-wave PAW DFT in VASP 6.6.1, with a cutoff of 500 eV, the Γ point alone, Gaussian smearing of 0.01 eV and a dipole correction. Each gas is one molecule in a box, at the same cutoff. The PAW datasets are VASP's C_GW_new, H_GW, O_GW_new and Si, whose projectors are applied in real space on slabs. Structures were converged on r²SCAN+rVV10's own forces, to 0.03 eV/Å unless a doubt says otherwise, by our optimiser, in which a learned potential only chooses the next point. Each energy is then a single point from a fresh start, with its total moment held at a whole number. Where a closed shell on a slab had orbitals that polarise easily, or a narrow gap, a start with opposed moments was tried too, and a triplet if that won, if the gap was narrow or, in r²SCAN+rVV10, if one atom had filled and empty levels close together. A molecule with a small gap was tried at other total moments. Other methods began from r²SCAN+rVV10's moments, and on a slab kept an open shell's total. The lowest state is given, and that search can miss a lower one. The values in HSE06-D3(BJ), rev-vdW-DF2 and RPBE are such single points on r²SCAN+rVV10's structures, and not those methods' own minima or saddles. RPBE has no dispersion term, so can put a state that dispersion binds, as it does a large adsorbed molecule, far too high. Short launches in RPBE start each run, seed its spins, and print the charges of r²SCAN+rVV10's orbitals, which they then hold still. Their energies and forces, of which VASP can warn, aren't used.", "search": "Paths were searched with the potential PET-MAD (PET-MAD-S 1.6, learned from r²SCAN without spin), with D3(BJ) added. From 3 choices of reacting atoms it relaxed 224 poses with the bonds half made, tried to climb from 32 of them to saddles, and drove the bonds from 20 other starts, and found 52 paths, repeats included. A second learned potential made 142 further searches for saddles and relaxed 200 poses of the adsorbed gas. The path that is given began as the second potential's proposal. 5 of the lowest paths were then tried in DFT. The record gives one that runs downhill from the gas if there is one, and otherwise the lowest, preferring those without side reactions. Each saddle has a negative curvature in DFT, and was followed down on both sides. A lower path, or another reaction altogether, may exist. Any barrier between the gas and the path's start wasn't searched for in DFT.", "clusters": "A value “on a cluster” is the slab's in HSE06-D3(BJ), plus the named method's less HSE06-D3(BJ)'s on C2H10O4Si, which is cut from each structure around the reacting atoms, with H on its 3 cut bonds. A gas is its own cluster. Those runs are PySCF's, all-electron and scalar-relativistic (X2C), with density fitting and no counterpoise correction. The functionals are in x2c-TZVPPall with added diffuse functions, and the VV10 and rVV10 terms are evaluated on densities that were converged without them. CCSD(T) is on restricted Hartree–Fock orbitals in x2c-TZVPPall, with a frozen core, and without the empty natural orbitals that MP2 and HSE06 hardly fill. MP2 adds those orbitals and the step to x2c-QZVPPall with diffuse functions, without extrapolating. Whatever the cluster leaves out, such as most of a molecule's binding by dispersion, stays the hybrid's. As a test of the cut, the change from r²SCAN+rVV10 to HSE06-D3(BJ) in the barrier differs by 0.03 eV between cluster and slab, or 2% of that value. In six other cases, ωB97M-V's values on a cluster lay a mean 0.07 eV (6%) from its values on the whole slab in our DFT code, mostly binding more, and 0.19 eV (25%) for one adsorption.", "zero_point_terms": "They are harmonic, from the vibrations of 14 atoms at and around the reacting bonds, with all the others held. Each is for r²SCAN+rVV10's own states, and needn't suit a method whose value is between others. DFT's are from central differences of 0.03 Å, which soften the turning of an X–H, so that a free H₂'s or HF's reads up to about 200i cm⁻¹. "}, "known_errors": ["This sort of step missed our check against measurements. Against 4 measured apparent activation energies, of silanes with silica's OH and of water with Al–CH₃, with zero-point terms added, r²SCAN+rVV10 was off by 0.27 eV on average (31% of their mean size), and too low in 2. On the same structures the error was 0.26 eV (30%) in HSE06-D3(BJ), 0.28 eV (33%) in rev-vdW-DF2, 0.48 eV (56%) in RPBE. Of 5 differences over 0.3 eV between those cases, r²SCAN+rVV10 had the right sign in 3, and was off by 0.45 eV (55%) on average. One reference was measured in supercritical CO₂, and one is our slope through two measured rates. No barrier of a metal precursor, or on a nitride, was checked. As a rough test of energies, one molecule's ligand exchanges in r²SCAN+rVV10 released this share of a whole cycle's measured heat, which includes the film's condensation: 72% for Al₂O₃. These checks, and any counts of repeated searches, are from calculations in our DFT code, another code. On our DFT code's structures for 81 cases, VASP's barriers and energies differed from that code's by a mean 0.016 eV in r²SCAN+rVV10 (1.4% of their mean size), by 0.009 eV or less in HSE06-D3(BJ) and RPBE (under 1%), and by 0.031 eV in rev-vdW-DF2 (3%). In the 38 quickest of 64 cases that were repeated whole, r²SCAN+rVV10's values differed by a median 0.013 eV (1%). But three of those searches ended with another path or site, and had values up to fourfold, or 1.5 eV, apart.", "In 97 random steps of this kind, searched with one potential, a second search with twice the tries found a path more than 0.1 eV lower, or one with no barrier, in 16, where barriers averaged 0.9 eV. Three slower ones hadn't ended, and neither search can find a mechanism that wasn't among its routes.", "In our DFT code, a finer k-mesh moved barriers and reaction energies by under 0.01 eV on average (under 1%), and by 0.17 eV at most.", "Energies are electronic ones, extrapolated to no smearing, with no zero-point, thermal or entropy terms and no spin–orbit coupling. They hold for this slab and coverage, and the slab's size wasn't varied for this case."], "reacting_bonds": {"site_and_mechanism": "at the grafted Si, with the molecule's hydrogen going straight to the OEt", "bonds_to_form": ["H138–O115", "Si112–H137"], "bonds_to_break": ["H137–H138", "Si112–O115"]}, "outcome": "One saddle was found on the path.", "values": [{"quantity": "barrier", "definition": "The energy of the saddle less that of the adsorbed complex. The path itself starts 0.03 eV above the latter, and no barrier between those two was calculated.", "eV": {"r²SCAN+rVV10": 2.05, "CCSD(T) on a cluster": 2.33, "HSE06-D3(BJ)": 2.07, "rev-vdW-DF2": 2.0, "RPBE": 2.22, "ωB97M-V on a cluster": 2.22}, "agreement": "The slab's 3 methods with dispersion span 0.07 eV, or 3% of r²SCAN+rVV10's value.", "zero_point_term_to_add_eV": {"r²SCAN+rVV10": 0.07}}, {"quantity": "saddle's energy from the gas", "definition": "The energy of the saddle less that of the reactants apart. It's negative where the saddle lies below the gas's level.", "eV": {"r²SCAN+rVV10": 1.99, "CCSD(T) on a cluster": 2.27, "HSE06-D3(BJ)": 2.01, "rev-vdW-DF2": 1.94, "RPBE": 2.25, "ωB97M-V on a cluster": 2.15}, "agreement": "The slab's 3 methods with dispersion agree on the sign, and span 0.07 eV, or 4% of r²SCAN+rVV10's value. RPBE, without dispersion, has the same sign as r²SCAN+rVV10.", "zero_point_term_to_add_eV": {"r²SCAN+rVV10": 0.11}}, {"quantity": "reverse barrier", "definition": "The energy of the saddle less that of the path's end.", "eV": {"r²SCAN+rVV10": 1.19, "CCSD(T) on a cluster": 1.46, "HSE06-D3(BJ)": 1.33, "rev-vdW-DF2": 1.17, "RPBE": 1.48, "ωB97M-V on a cluster": 1.38}, "agreement": "The slab's 3 methods with dispersion span 0.16 eV, or 13% of r²SCAN+rVV10's value.", "zero_point_term_to_add_eV": {"r²SCAN+rVV10": -0.1}}, {"quantity": "largest rise", "definition": "Each method's own largest rise from one state to a later one, between the reactants and the products, among the states that it calculated. In r²SCAN+rVV10 it's from the adsorbed complex to the saddle.", "eV": {"r²SCAN+rVV10": 2.05, "CCSD(T) on a cluster": 2.33, "HSE06-D3(BJ)": 2.07, "rev-vdW-DF2": 2.0, "RPBE": 2.25, "ωB97M-V on a cluster": 2.22}, "agreement": "The slab's 3 methods with dispersion span 0.07 eV, or 3% of r²SCAN+rVV10's value.", "zero_point_term_to_add_eV": {"r²SCAN+rVV10": 0.07}}, {"quantity": "adsorption energy", "definition": "The energy of the adsorbed complex less that of the reactants apart. It's negative where the gas binds, before it reacts. Only places near the reacting sites were searched.", "eV": {"r²SCAN+rVV10": -0.06, "CCSD(T) on a cluster": -0.06, "HSE06-D3(BJ)": -0.07, "rev-vdW-DF2": -0.06, "RPBE": 0.03, "ωB97M-V on a cluster": -0.06}, "agreement": "The slab's 3 methods with dispersion agree on the sign, and span 0.01 eV.", "zero_point_term_to_add_eV": {"r²SCAN+rVV10": 0.04}}, {"quantity": "reaction energy", "definition": "The energy of the products apart less that of the reactants apart. It's negative where the step releases energy. The surface after was relaxed from this path's end, and may not be in its lowest form.", "eV": {"r²SCAN+rVV10": 1.32, "CCSD(T) on a cluster": 1.32, "HSE06-D3(BJ)": 1.2, "rev-vdW-DF2": 1.25, "RPBE": 0.76, "ωB97M-V on a cluster": 1.29}, "agreement": "The slab's 3 methods with dispersion agree on the sign, and span 0.12 eV, or 9% of r²SCAN+rVV10's value. RPBE, without dispersion, has the same sign as r²SCAN+rVV10.", "zero_point_term_to_add_eV": {"r²SCAN+rVV10": 0.19}}, {"quantity": "reaction energy before anything leaves", "definition": "The energy of the path's end less that of the reactants apart.", "eV": {"r²SCAN+rVV10": 0.8, "CCSD(T) on a cluster": 0.81, "HSE06-D3(BJ)": 0.68, "rev-vdW-DF2": 0.77, "RPBE": 0.77, "ωB97M-V on a cluster": 0.78}, "agreement": "The slab's 3 methods with dispersion agree on the sign, and span 0.12 eV, or 15% of r²SCAN+rVV10's value. RPBE, without dispersion, has the same sign as r²SCAN+rVV10.", "zero_point_term_to_add_eV": {"r²SCAN+rVV10": 0.22}}, {"quantity": "desorption energy of what leaves", "definition": "The energy of the products apart less that of the path's end. It includes the surface's relaxation afterwards, and no barrier to it was searched for.", "eV": {"r²SCAN+rVV10": 0.52, "CCSD(T) on a cluster": 0.51, "HSE06-D3(BJ)": 0.52, "rev-vdW-DF2": 0.48, "RPBE": -0.02, "ωB97M-V on a cluster": 0.52}, "agreement": "The slab's 3 methods with dispersion agree on the sign, and span 0.04 eV, or 8% of r²SCAN+rVV10's value.", "zero_point_term_to_add_eV": {"r²SCAN+rVV10": -0.03}}], "rate_constants": {"about": "log₁₀ of rates in s⁻¹ over one saddle at one site, by harmonic transition-state theory. Each takes its method's energies, and r²SCAN+rVV10's quantum vibrations of the atoms that the zero-point terms cover, with those under 50 cm⁻¹ raised to that. The spread is that of the methods with dispersion. It isn't the whole error, since tunnelling, other paths, anharmonic motion and the other atoms' entropy are left out. None is given where a barrier is too low for the theory, or from a molecule that the method binds by under 3kT. They haven't been checked against measurements, and aren't rates of growth or etching.", "tables": [{"of": "From the gas over the saddle. It's for a free site and an ideal gas at 1 Torr, and holds while adsorbed molecules mostly desorb again. None is given where they would mostly fill the site.", "rates": [{"celsius": 100, "log10_per_second": {"r²SCAN+rVV10": -23.7, "CCSD(T) on a cluster": -27.4, "HSE06-D3(BJ)": -23.9, "rev-vdW-DF2": -22.9, "RPBE": -27.2, "ωB97M-V on a cluster": -25.8}, "spread_in_decades": 4.5}, {"celsius": 200, "log10_per_second": {"r²SCAN+rVV10": -17.9, "CCSD(T) on a cluster": -20.8, "HSE06-D3(BJ)": -18.0, "rev-vdW-DF2": -17.3, "RPBE": -20.6, "ωB97M-V on a cluster": -19.6}, "spread_in_decades": 3.5}, {"celsius": 300, "log10_per_second": {"r²SCAN+rVV10": -14.1, "CCSD(T) on a cluster": -16.5, "HSE06-D3(BJ)": -14.2, "rev-vdW-DF2": -13.6, "RPBE": -16.3, "ωB97M-V on a cluster": -15.5}, "spread_in_decades": 2.9}, {"celsius": 400, "log10_per_second": {"r²SCAN+rVV10": -11.4, "CCSD(T) on a cluster": -13.4, "HSE06-D3(BJ)": -11.5, "rev-vdW-DF2": -11.0, "RPBE": -13.3, "ωB97M-V on a cluster": -12.6}, "spread_in_decades": 2.4}]}, {"of": "Backwards from the path's end over the saddle. The molecule can desorb instead, so this doesn't rank gases by how readily they react.", "rates": [{"celsius": 100, "log10_per_second": {"r²SCAN+rVV10": -3.0, "CCSD(T) on a cluster": -6.6, "HSE06-D3(BJ)": -4.8, "rev-vdW-DF2": -2.7, "RPBE": null, "ωB97M-V on a cluster": -5.5}, "spread_in_decades": 3.9}, {"celsius": 200, "log10_per_second": {"r²SCAN+rVV10": 0.1, "CCSD(T) on a cluster": -2.8, "HSE06-D3(BJ)": -1.4, "rev-vdW-DF2": 0.3, "RPBE": null, "ωB97M-V on a cluster": -1.9}, "spread_in_decades": 3.1}, {"celsius": 300, "log10_per_second": {"r²SCAN+rVV10": 2.0, "CCSD(T) on a cluster": -0.3, "HSE06-D3(BJ)": 0.8, "rev-vdW-DF2": 2.3, "RPBE": null, "ωB97M-V on a cluster": 0.4}, "spread_in_decades": 2.6}, {"celsius": 400, "log10_per_second": {"r²SCAN+rVV10": 3.4, "CCSD(T) on a cluster": 1.4, "HSE06-D3(BJ)": 2.4, "rev-vdW-DF2": 3.6, "RPBE": null, "ωB97M-V on a cluster": 2.1}, "spread_in_decades": 2.2}]}]}, "notes": ["Si112–O115 parted between intermediate 1 and the path's end, along a rough scan that rose by 0.01 eV at most and stayed below the highest saddle.", "Where two minima follow each other on the path, the saddle between them wasn't located. They can differ in conformation or in bonding.", "A separate search over sites and conformers found no product of this equation alone that lies more than 0.05 eV below this path's.", "HSE06-D3(BJ)'s exact exchange is on VASP's coarser grid (PRECFOCK = Fast). "], "states": {"about": "All of these are r²SCAN+rVV10's, unless a key names another method. An atom's number is its place in the cell, and a bonded neighbour is any atom within about 1.3 times the sum of the covalent radii, which at a saddle can be a mere contact. Energies count from the surface before the step, with any arriving gas far away. An imaginary wavenumber is from DFT's curvature along a direction that the optimiser's model gave, so its size is roughly a lower limit. Stiff vibrations are the harmonic ones above 1300 cm⁻¹, of the atoms around the reacting bonds alone. A slab's gap and edges are those of the whole thin slab at its k-points, surface states and underside included, so they aren't the material's own. Where a molecule has no bound empty level, its LUMO is a state of its box. The dipole is the whole cell's, and is positive where its positive end is on top. Bader's charges are from VASP's smooth valence density, in basins that critic2 found, and in tests lay up to 0.23 e from those of our DFT code (about 6% of Si's, and 10% of H's). ", "in_order": [{"state": "the surface before the step", "is": "a minimum", "lengths_Å": {"Si112–O115": 1.61}, "bonded_neighbours_Å": {"Si112": "O115 1.61, O98 1.61, O123 1.63, O131 1.63", "O115": "C114 1.44, Si112 1.61"}, "bader_charges_e": {"Si112": 3.22, "O115": -1.39}, "gap_eV": {"r²SCAN+rVV10": 6.05, "HSE06-D3(BJ)": 7.08}, "band_edges_from_the_vacuum_eV": {"r²SCAN+rVV10": {"highest_filled": -7.14, "lowest_empty": -1.09}, "HSE06-D3(BJ)": {"highest_filled": -7.99, "lowest_empty": -0.9}}, "dipole_e_Å": 0.33}, {"state": "the arriving gas", "is": "a molecule of H₂", "lengths_Å": {"H137–H138": 0.74}, "stiff_vibrations_per_cm": [4388], "bonded_neighbours_Å": {"H137": "H138 0.74", "H138": "H137 0.74"}, "bader_charges_e": {"H137": 0.0, "H138": 0.0}, "homo_lumo_gap_eV": {"r²SCAN+rVV10": 10.86, "HSE06-D3(BJ)": 11.46}}, {"state": "the adsorbed complex", "is": "a minimum off the path, the lowest that was found with the gas whole, which may lie at another site", "energy_eV": -0.06, "lengths_Å": {"H137–H138": 0.75, "H138–H103": 2.5, "H137–O115": 2.88}, "bonded_neighbours_Å": {"H103": "O100 0.97", "O115": "C114 1.44, Si112 1.61", "H137": "H138 0.75", "H138": "H137 0.75"}, "bader_charges_e": {"H103": 0.68, "O115": -1.4, "H137": 0.02, "H138": -0.02, "sum over the atoms from the gas": 0.0}, "gap_eV": {"r²SCAN+rVV10": 6.08, "HSE06-D3(BJ)": 7.12}, "dipole_e_Å": 0.34}, {"state": "the path's start", "is": "a minimum", "energy_eV": -0.02, "lengths_Å": {"H138–O115": 2.62, "Si112–H137": 4.15, "H137–H138": 0.75, "Si112–O115": 1.61}}, {"state": "the saddle", "is": "a saddle", "energy_eV": 1.99, "lengths_Å": {"H138–O115": 1.12, "Si112–H137": 1.75, "H137–H138": 1.15, "Si112–O115": 1.76}, "angles_deg": {"H137–H138–O115": 127, "Si112–O115–H138": 81, "H138–H137–Si112": 81, "O115–Si112–H137": 71}, "imaginary_wavenumber_per_cm": 1160, "bonded_neighbours_Å": {"Si112": "O123 1.65, O131 1.65, O98 1.65, O115 1.76, H137 1.75", "O115": "H138 1.12, C114 1.46, Si112 1.76", "H137": "Si112 1.75", "H138": "O115 1.12"}, "bader_charges_e": {"Si112": 3.17, "O115": -1.33, "H137": -0.56, "H138": 0.54}, "gap_eV": {"r²SCAN+rVV10": 5.9, "HSE06-D3(BJ)": 6.72}, "dipole_e_Å": 0.54}, {"state": "intermediate 1", "is": "a minimum", "energy_eV": 1.49, "lengths_Å": {"H138–O115": 0.97, "Si112–H137": 1.52, "H137–H138": 1.97, "Si112–O115": 1.98}}, {"state": "the path's end", "is": "a minimum", "energy_eV": 0.8, "lengths_Å": {"H138–O115": 0.96, "Si112–H137": 1.47, "H137–H138": 2.89, "Si112–O115": 3.82}, "bonded_neighbours_Å": {"Si112": "H137 1.47, O98 1.61, O131 1.63, O123 1.63", "O115": "H138 0.96, C114 1.44", "H137": "Si112 1.47", "H138": "O115 0.96"}, "bader_charges_e": {"Si112": 3.08, "O115": -1.18, "H137": -0.65, "H138": 0.63}, "gap_eV": {"r²SCAN+rVV10": 6.37, "HSE06-D3(BJ)": 7.19}, "dipole_e_Å": 0.82}, {"state": "the surface after the step", "is": "a minimum", "lengths_Å": {"Si112–H137": 1.47}, "stiff_vibrations_per_cm": [2264], "bonded_neighbours_Å": {"Si112": "H137 1.47, O98 1.61, O123 1.63, O131 1.64", "H137": "Si112 1.47"}, "bader_charges_e": {"Si112": 3.08, "H137": -0.65}, "gap_eV": {"r²SCAN+rVV10": 6.53, "HSE06-D3(BJ)": 7.5}, "band_edges_from_the_vacuum_eV": {"r²SCAN+rVV10": {"highest_filled": -7.46, "lowest_empty": -0.93}, "HSE06-D3(BJ)": {"highest_filled": -8.26, "lowest_empty": -0.76}}, "dipole_e_Å": 0.45}, {"state": "the leaving gas", "is": "a molecule of C₂H₆O", "lengths_Å": {"H138–O115": 0.96}, "bonded_neighbours_Å": {"O115": "H138 0.96, C114 1.43", "H138": "O115 0.96"}, "bader_charges_e": {"O115": -1.18, "H138": 0.61}, "homo_lumo_gap_eV": {"r²SCAN+rVV10": 6.29, "HSE06-D3(BJ)": 6.94}}]}, "structures": {"about": "Positions in Å of the reacting groups and the atoms that hold them, with the vacuum along +z. The slab is periodic in its plane, so two bonded atoms may be printed a cell apart. The minima and saddles are r²SCAN+rVV10's.", "the path's start": "O98 1.14 11.23 13.83; Si112 1.74 11.34 15.32; C113 -1.36 9.68 15.86; C114 -0.81 11.04 16.21; O115 0.62 10.97 16.42; H116 -2.44 9.73 15.74; H117 -0.94 9.32 14.91; H118 -1.12 8.96 16.64; H119 -1.03 11.77 15.41; H120 -1.24 11.42 17.14; O123 3.03 10.38 15.55; O131 2.27 12.89 15.41; H137 1.97 11.35 19.47; H138 1.55 11.28 18.86", "the saddle": "O98 1.19 11.27 13.87; Si112 1.75 11.31 15.43; C113 -0.91 8.86 15.39; C114 -1.07 10.34 15.62; O115 0.17 10.94 16.12; H116 -1.86 8.47 15.01; H117 -0.13 8.65 14.65; H118 -0.67 8.34 16.32; H119 -1.30 10.89 14.70; H120 -1.83 10.58 16.36; O123 2.94 10.18 15.29; O131 2.24 12.89 15.44; H137 1.89 11.23 17.17; H138 0.79 10.93 17.06", "the path's end": "O98 1.16 11.17 13.91; Si112 1.83 11.30 15.37; C113 -2.27 10.50 16.13; C114 -2.76 11.88 15.75; O115 -1.67 12.82 15.64; H116 -3.11 9.80 16.14; H117 -1.54 10.14 15.40; H118 -1.81 10.50 17.12; H119 -3.21 11.86 14.76; H120 -3.51 12.25 16.45; O123 3.11 10.30 15.55; O131 2.37 12.84 15.46; H137 0.84 11.01 16.42; H138 -1.29 12.96 16.52"}, "run_times": ["search for the lowest product with the learned potential PET-MAD and D3(BJ), 2 runs (138 to 145 atoms): 561 to 788 s each on 16 vCPUs (AMD EPYC).", "first guesses at the step's saddles with the learned potential PET-MAD and D3(BJ), 2 runs (138 to 145 atoms): 651 to 790 s each on 16 vCPUs (AMD EPYC).", "relaxations with a learned potential, and not DFT, 3 runs (129 to 138 atoms): 19 to 92 s each on one shared H100.", "checks of the proposed structures with the learned potential PET-MAD and D3(BJ), 3 runs (138 to 145 atoms): 47 to 383 s each on 8 vCPUs (AMD EPYC, Intel Xeon).", "search for the step's paths with the learned potential PET-MAD and D3(BJ) (138 atoms): 3,691 s on 16 vCPUs (AMD EPYC).", "searches for saddles and their ends with a learned potential, and not DFT, 3 runs (138 atoms): 19 to 102 s each on one shared H100.", "single points of a molecule or a capped cluster in HSE06-D3(BJ), ωB97M-V, r²SCAN+rVV10, in a triple-zeta basis, in PySCF, 7 runs (2 to 17 atoms): 5 to 111 s each on 8 vCPUs (AMD EPYC, Intel Xeon).", "CCSD(T) of a molecule or a capped cluster in a triple-zeta basis, with MP2 in a quadruple-zeta one, in PySCF, 4 runs (15 to 17 atoms): 196 to 235 s each on 16 vCPUs (AMD EPYC, Intel Xeon).", "CCSD(T) of a molecule or a capped cluster in a triple-zeta basis, with MP2 in a quadruple-zeta one, in PySCF, 3 runs (2 to 9 atoms): 5 to 29 s each on 8 vCPUs (Intel Xeon)."]}